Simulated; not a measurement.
{"formula": "Fr4O5Te", "space_group": "I4", "property": "spin–orbit splittings at the band edges", "method": {"name": "r²SCAN with spin–orbit coupling", "program": "dft", "known_error": "In our tests on 11 semiconductors with no atom heavier than tellurium, r²SCAN's split-off energies were typically 5% under the measured ones (in Carrier and Wei, arXiv:cond-mat/0403409), while its gaps are usually too narrow, and its spin splittings have had only one test against measurement (Sakano et al., arXiv:1205.3005)."}, "notes": ["The bands, and so the gap, were made self-consistent with spin–orbit coupling, with no atom moved.", "The remaining notes are on the crystal's structure and ground state.", "Nearly all the compounds of Fr from which the hull is built are copies of like elements' compounds, so a missing competing phase is likelier than usual.", "The gap in r²SCAN+rVV10 is typically 20 to 30% too narrow, by our tests."], "values": {"r²SCAN_gap_without_the_coupling_eV": 2.14, "r²SCAN_gap_with_the_coupling_eV": 2.15, "valence_top_at": "Γ", "conduction_bottom_at": "Γ", "valence_spin_splitting_meV": 3, "valence_spin_splitting_coefficient_α_eV_Å": "under 0.05", "conduction_spin_splitting_meV": 0, "conduction_spin_splitting_coefficient_α_eV_Å": "under 0.05"}, "structure": {"cell": {"a": 8.985, "c": 6.07}, "sites": [["Fr", "8c", 0.0965, 0.301, 0], ["O", "2a", 0, 0, 0.1582], ["O", "8c", 0.0725, 0.1967, 0.5242], ["Te", "2a", 0, 0, 0.4648]], "relaxed_in": "r²SCAN+rVV10", "starting_structure": "a guess, made by putting other elements into another crystal's structure, with its cell estimated from like compounds, by learned potentials and a fit to DFT's volumes"}, "ground_state": {"method": "r²SCAN+rVV10", "program": "dft", "energy_above_hull_meV_per_atom": 0, "magnetic_order": "none"}, "notes_on_the_results": {"notes": ["Without the coupling, neither edge is a threefold level that lies clear of the other bands, so no split-off energy is given.", "Spins at the valence edge: the band's two branches lie 2.6 meV apart. The edge lies 0.058 Å⁻¹ from Γ, where time reversal makes them meet, and under 1 meV higher than the band there. Near Γ they have no splitting that is linear in k, or one with a coefficient under 0.05 eV Å. The fit gives about 0.022, which is too small to be resolved here.", "Spins at the conduction edge: the band's two branches lie within 1 meV of each other. Near Γ they have no splitting that is linear in k, or one with a coefficient under 0.05 eV Å. The fit gives about 0.012, which is too small to be resolved here."]}, "run_times": {"this_property": ["r²SCAN single point, 2 runs (10 atoms): 20 s (45 k-points) and 61 s (192 k-points) on 4 vCPUs (Intel Xeon).", "r²SCAN single point with band energies, 2 runs (10 atoms, 45 k-points): 20 s (bands at 3 k-points) and 46 s (bands at 42 k-points) on 4 vCPUs (Intel Xeon).", "r²SCAN+SOC single point with band energies (10 atoms, 45 k-points, with a search for the band edges over many further k-points): 91 s on 16 vCPUs (AMD EPYC).", "Together these used 34 vCPU-minutes."]}}